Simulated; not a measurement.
{"formula": "Sc4NiPt2Zn", "space_group": "R-3m", "property": "surface energy and work function", "of": {"face": "(0 0 0 1)", "termination": "half a plane of Zn, with Sc at 1.02 Å beneath it as cut"}, "method": {"name": "r²SCAN on a slab", "program": "dft", "known_error": "In our r²SCAN tests, work functions were 0.2 eV too low on average and up to 0.7 (37 faces of 16 crystals), and five elements' mean surface energies within 21% of measurement; compounds' are untested."}, "notes": ["The surface stress is rough: in our test on one face of a metal, it went from 0.8 to 1.9 N/m with the mesh and the thickness.", "The cut leaves half of one plane on each side, and a face that ends in a whole plane can have very different values.", "The cut breaks 21.7 Sc–Zn (2.85 to 2.89 Å), 16.3 Pt–Zn (3.25 Å), 16.3 Sc–Sc (3.35 Å) and 10.9 Sc–Pt (2.88 Å) bonds per nm², for the two new faces together.", "The slab is bare and stoichiometric. A learned potential (PET-OMat) chose its cut and starting positions, from which r²SCAN relaxed it. A reconstruction may have been missed, and no other thickness was tried.", "The values leave out spin–orbit coupling."], "structure": {"cell": {"a": 4.611, "c": 22.598}, "sites": [["Sc", "6c", 0, 0, 0.1216], ["Sc", "6c", 0, 0, 0.372], ["Ni", "3a", 0, 0, 0], ["Pt", "6c", 0, 0, 0.249], ["Zn", "3b", 0, 0, 0.5]], "relaxed_in": "r²SCAN", "starting_structure": "a calculated one from the Alexandria database", "slab": {"atoms": 32, "thickness_A": 15.1, "surface_cell": {"a": 4.61, "b": 7.99, "gamma": 90.0}}}, "values": {"surface_energy_J_per_m2": 1.39, "work_function_eV": 3.35, "tensile_surface_stress_averaged_over_directions_N_per_m": 2.1, "outer_atoms_move_out_from_slab_middle_A": {"Zn": -0.19}}, "ground_state": {"method": "r²SCAN", "program": "dft", "energy_above_hull_meV_per_atom": 11, "magnetic_order": "none"}, "notes_on_the_results": {"notes": ["Another cut of this face gives 1.42 J/m², as the mean of its two sides."]}, "run_times": {"this_property": ["The learned potential PET-OMat, first guess at the structure, which DFT may not use (8 atoms): 8 s on 4 vCPUs (Intel Xeon).", "The learned potential PET-OMat, screening and relaxations of candidate slabs, 3 runs (at most 96 atoms): from 43 s (1 face) to 3.5 min (15 faces) on 16 vCPUs (AMD EPYC), summing to 5.1 min.", "r²SCAN relaxation in a fixed cell, 5 runs (cell with vacuum): from 14 s (16 atoms, 64 k-points, 5 steps) to 94 s (48 atoms, 20 k-points, 5 steps) on 16 vCPUs, summing to 4.2 min.", "r²SCAN single point, 6 runs: from 48 s (40 atoms, 49 k-points, cell with vacuum) to 79 s (16 atoms, 756 k-points) on 16 vCPUs, summing to 6.8 min.", "r²SCAN single point, 4 runs: from 70 s (16 atoms, 144 k-points, cell with vacuum) to 3.1 min (8 atoms, 1,428 k-points) on 4 vCPUs (Intel Xeon), summing to 9.1 min.", "Together these used 4.9 vCPU-hours.", "These runs were for 5 cuts of its faces together."]}}